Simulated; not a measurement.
{"material": "amorphous Zr₀.₆Hf₀.₄O₂ on GaN", "family": "amorphous insulators on GaN and silicon carbide", "design": {"channel": "GaN", "host": "Zr", "guest": "Hf", "share": 0.4, "nitrogen": 0}, "what": "one cell of amorphous Zr₀.₆Hf₀.₄O₂", "formula": "Hf13Zr20O66", "method": "Quenched from the melt with the learned potential PET-MAD, which also gave the vibrations, and relaxed with its cell in r²SCAN (our DFT code). The gap with vibrations is from one snapshot, so its difference from the gap at rest is noisy. A gap is at Γ. It passes over one filled level for every 20 anions, and up to as many empty ones that are spread over fewer than ten atoms. The optical permittivity is from r²SCAN in VASP.", "check_against_measurements": {"summary": "Barriers for holes were compared with 18 photoemission values from three groups, mostly of simple oxides on GaN. A change of insulator within one group's values was 0.63 eV off, against 1.03 eV for predicting no change, but among the metal oxides alone it was hardly better than predicting no change. Barriers for electrons failed the same check (1.6 eV off, no better than no change), and oxynitrides, the interface's own dipole and the other properties are unchecked.", "properties": {"barrier for holes": {"bar": "missed, with an error in a change of 0.63 eV, where 0.5 was allowed and predicting no change gives 1.03", "least_change_taken_as_resolved": "0.65 eV"}}, "failed": {"barrier for electrons": "an error in a change of 1.63 eV, against a bar of 0.50 and 1.60 for predicting no change"}}, "known_limit": "Against 12 measured cases on GaN and SiC, ten of this method's conduction edges were within about 0.8 eV, as often high as low. MgO's was about 3 eV too low, and that of an oxide of Al and Ti 1.5 eV too high. So a change in the barrier for electrons between insulators was no better than predicting none.", "caveats": ["By our own rule, a cell is partly crystallised if its cations' strongest Bragg peak is over half a perfect crystal's. Glassy ones have 0.15 to 0.4 of it, and some lie between.", "The hybrid's gaps of these glasses can miss those of real films by about 2 eV either way. Silica's is 9.9 eV against a measured 8.9 (Afanas'ev and Stesmans, 2000), and MgO's barriers on GaN are 2.3 eV for holes and 0.1 for electrons, against a measured 1.2 and 2.8 (Supardan and colleagues, 2019)."], "quench_ps": 14.1, "partly_crystallised": false, "density_g_cm3": 7.058, "optical_permittivity_zz": 4.584, "gap_ev": {"r2scan": 4.411, "hse06": 5.228, "dielectric_dependent_pbe0": 5.691, "dielectric_dependent_pbe0_with_vibrations": 5.568}, "cations": {"Hf": {"anions_around": 6.846, "median_bond_angstrom": 2.13}, "Zr": {"anions_around": 6.8, "median_bond_angstrom": 2.131}}, "largest_force_left_ev_angstrom": 0.046, "structure_from_learned_potential": {"lattice_angstrom": [[10.738, 0.0, 0.0], [0.0, 10.738, 0.0], [0.0, 0.0, 10.738]], "sites_fractional": [["O", 0.2919, 0.2989, 0.2844], ["Hf", 0.7843, 0.5895, 0.9834], ["Zr", 0.3274, 0.6858, 0.9891], ["O", 0.1474, 0.914, 0.6689], ["O", 0.3155, 0.2777, 0.0322], ["O", 0.1335, 0.5757, 0.3176], ["O", 0.4114, 0.5127, 0.9284], ["Hf", 0.4891, 0.9659, 0.415], ["O", 0.175, 0.7934, 0.0515], ["O", 0.3853, 0.6422, 0.6696], ["Zr", 0.1198, 0.1947, 0.3517], ["O", 0.6966, 0.932, 0.0706], ["O", 0.8463, 0.5736, 0.7986], ["O", 0.6739, 0.8743, 0.3034], ["O", 0.9739, 0.5953, 0.0008], ["Zr", 0.9909, 0.4987, 0.4263], ["O", 0.792, 0.4303, 0.075], ["O", 0.8176, 0.3703, 0.2914], ["Zr", 0.8351, 0.7221, 0.6747], ["O", 0.6035, 0.0373, 0.5528], ["O", 0.5161, 0.1335, 0.0215], ["Zr", 0.9128, 0.2903, 0.1331], ["O", 0.9186, 0.3595, 0.7802], ["O", 0.4049, 0.1894, 0.5748], ["Zr", 0.7842, 0.7299, 0.3758], ["O", 0.035, 0.6937, 0.723], ["O", 0.7193, 0.8055, 0.5439], ["O", 0.9902, 0.1091, 0.213], ["Zr", 0.421, 0.3239, 0.435], ["O", 0.1761, 0.3594, 0.7913], ["Hf", 0.2396, 0.0832, 0.6067], ["Zr", 0.2223, 0.741, 0.6982], ["O", 0.3305, 0.9655, 0.4977], ["O", 0.1409, 0.8207, 0.2892], ["O", 0.5687, 0.0159, 0.8084], ["O", 0.3209, 0.0877, 0.7841], ["O", 0.647, 0.6018, 0.3758], ["Zr", 0.3405, 0.4616, 0.7567], ["O", 0.9515, 0.8613, 0.1379], ["O", 0.4871, 0.8122, 0.9833], ["O", 0.4006, 0.6993, 0.1748], ["Zr", 0.7672, 0.2814, 0.4571], ["Hf", 0.5156, 0.6036, 0.5331], ["O", 0.4727, 0.1494, 0.345], ["O", 0.0927, 0.0446, 0.4679], ["Zr", 0.3934, 0.1379, 0.1737], ["Hf", 0.4122, 0.9702, 0.905], ["O", 0.2045, 0.5667, 0.0911], ["Zr", 0.0362, 0.5225, 0.8084], ["Zr", 0.3012, 0.6837, 0.3439], ["O", 0.2237, 0.0737, 0.2434], ["Zr", 0.2069, 0.391, 0.1353], ["O", 0.0704, 0.3014, 0.0187], ["O", 0.3085, 0.8268, 0.8441], ["Zr", 0.8231, 0.9925, 0.2105], ["O", 0.0701, 0.4736, 0.6009], ["O", 0.2016, 0.7293, 0.5082], ["O", 0.923, 0.9034, 0.6198], ["O", 0.6743, 0.6499, 0.1262], ["O", 0.6612, 0.254, 0.8542], ["Zr", 0.7, 0.0786, 0.9417], ["Hf", 0.666, 0.4706, 0.2372], ["O", 0.6506, 0.2918, 0.6165], ["Zr", 0.7877, 0.9985, 0.5198], ["O", 0.531, 0.3847, 0.1469], ["Hf", 0.5615, 0.8097, 0.1538], ["O", 0.0655, 0.0329, 0.9546], ["Zr", 0.0663, 0.8603, 0.476], ["Hf", 0.0135, 0.2846, 0.6334], ["O", 0.8345, 0.4347, 0.5533], ["Hf", 0.1227, 0.9601, 0.1273], ["Hf", 0.9747, 0.9561, 0.7997], ["Hf", 0.738, 0.42, 0.73], ["O", 0.3881, 0.526, 0.3917], ["O", 0.4527, 0.9516, 0.2216], ["O", 0.0847, 0.1367, 0.7333], ["O", 0.8965, 0.8997, 0.3786], ["Hf", 0.0524, 0.6815, 0.1618], ["O", 0.2133, 0.5982, 0.8361], ["O", 0.9762, 0.2957, 0.4447], ["Zr", 0.1825, 0.1822, 0.9015], ["O", 0.434, 0.3027, 0.8031], ["O", 0.9297, 0.6781, 0.4988], ["O", 0.2851, 0.0378, 0.0257], ["O", 0.6504, 0.4885, 0.8911], ["Hf", 0.5381, 0.1721, 0.7003], ["O", 0.8411, 0.0713, 0.8273], ["O", 0.0576, 0.3553, 0.2461], ["O", 0.5988, 0.3625, 0.3866], ["O", 0.4564, 0.765, 0.4326], ["O", 0.191, 0.2515, 0.524], ["O", 0.7895, 0.1554, 0.0941], ["O", 0.8489, 0.8184, 0.8358], ["Zr", 0.5267, 0.3511, 0.9633], ["O", 0.6646, 0.586, 0.6483], ["O", 0.8997, 0.6177, 0.2682], ["O", 0.8573, 0.1604, 0.5894], ["O", 0.4425, 0.4328, 0.5945], ["O", 0.769, 0.1087, 0.3607]]}, "structure_after_r2scan": {"lattice_angstrom": [[10.753, -0.233, 0.261], [-0.233, 10.612, -0.071], [0.261, -0.071, 10.734]], "sites_fractional": [["O", 0.2916, 0.3015, 0.2828], ["Hf", 0.7907, 0.6186, 0.9684], ["Zr", 0.3256, 0.6897, 0.9839], ["O", 0.1423, 0.9164, 0.672], ["O", 0.3217, 0.2846, 0.0305], ["O", 0.1428, 0.5696, 0.3085], ["O", 0.4124, 0.5216, 0.9273], ["Hf", 0.4839, 0.9718, 0.4124], ["O", 0.1764, 0.7964, 0.0546], ["O", 0.3918, 0.6543, 0.664], ["Zr", 0.1174, 0.1945, 0.3509], ["O", 0.6954, 0.9359, 0.0692], ["O", 0.8546, 0.5616, 0.7864], ["O", 0.6778, 0.8708, 0.2985], ["O", 0.9743, 0.603, 0.993], ["Zr", 0.9906, 0.4943, 0.4276], ["O", 0.7995, 0.4389, 0.0723], ["O", 0.8198, 0.3676, 0.2911], ["Zr", 0.8247, 0.7082, 0.6676], ["O", 0.5969, 0.0318, 0.5538], ["O", 0.5137, 0.1313, 0.0207], ["Zr", 0.9108, 0.3046, 0.1266], ["O", 0.9179, 0.3489, 0.7819], ["O", 0.406, 0.1904, 0.5724], ["Zr", 0.7924, 0.7331, 0.3646], ["O", 0.0361, 0.7094, 0.7383], ["O", 0.7102, 0.7913, 0.5397], ["O", 0.9949, 0.101, 0.2134], ["Zr", 0.4191, 0.3282, 0.4341], ["O", 0.1823, 0.3611, 0.7885], ["Hf", 0.2382, 0.0881, 0.6062], ["Zr", 0.2263, 0.7481, 0.6947], ["O", 0.3203, 0.9616, 0.4948], ["O", 0.1287, 0.8201, 0.2926], ["O", 0.5715, 0.0169, 0.8079], ["O", 0.3289, 0.0893, 0.7819], ["O", 0.6522, 0.602, 0.3724], ["Zr", 0.3468, 0.4681, 0.7544], ["O", 0.942, 0.8509, 0.1436], ["O", 0.4834, 0.8201, 0.9858], ["O", 0.3941, 0.6929, 0.1714], ["Zr", 0.7611, 0.2798, 0.4569], ["Hf", 0.5273, 0.6147, 0.5317], ["O", 0.4698, 0.1551, 0.342], ["O", 0.0866, 0.0496, 0.4783], ["Zr", 0.3916, 0.1436, 0.175], ["Hf", 0.4122, 0.9759, 0.9096], ["O", 0.1935, 0.5642, 0.0744], ["Zr", 0.0397, 0.52, 0.8048], ["Zr", 0.3058, 0.6805, 0.3483], ["O", 0.2247, 0.0676, 0.2522], ["Zr", 0.2117, 0.3963, 0.1376], ["O", 0.0779, 0.3012, 0.018], ["O", 0.3104, 0.8312, 0.8426], ["Zr", 0.8225, 0.9946, 0.2089], ["O", 0.0656, 0.4747, 0.6045], ["O", 0.1962, 0.7273, 0.5079], ["O", 0.9093, 0.8957, 0.6315], ["O", 0.6795, 0.6546, 0.1265], ["O", 0.6624, 0.2568, 0.8544], ["Zr", 0.7019, 0.0823, 0.941], ["Hf", 0.6752, 0.4701, 0.2312], ["O", 0.6451, 0.2916, 0.6166], ["Zr", 0.7825, 0.994, 0.5281], ["O", 0.5341, 0.3816, 0.1488], ["Hf", 0.5602, 0.8097, 0.1532], ["O", 0.0665, 0.0207, 0.9516], ["Zr", 0.0639, 0.8597, 0.4791], ["Hf", 0.0119, 0.2749, 0.6351], ["O", 0.8318, 0.4377, 0.5507], ["Hf", 0.1191, 0.9617, 0.1323], ["Hf", 0.9763, 0.9245, 0.8089], ["Hf", 0.7384, 0.4117, 0.7357], ["O", 0.392, 0.5291, 0.3948], ["O", 0.4546, 0.9525, 0.2222], ["O", 0.0882, 0.1376, 0.7364], ["O", 0.8954, 0.9051, 0.3875], ["Hf", 0.0557, 0.6768, 0.1608], ["O", 0.2163, 0.6021, 0.8273], ["O", 0.9747, 0.2926, 0.4479], ["Zr", 0.1821, 0.182, 0.9012], ["O", 0.4402, 0.3118, 0.8007], ["O", 0.9312, 0.6803, 0.4975], ["O", 0.2784, 0.0454, 0.0283], ["O", 0.6547, 0.496, 0.8964], ["Hf", 0.529, 0.1685, 0.7018], ["O", 0.8452, 0.0433, 0.8346], ["O", 0.0567, 0.3531, 0.245], ["O", 0.6018, 0.3629, 0.3863], ["O", 0.4624, 0.7715, 0.425], ["O", 0.1957, 0.2566, 0.5196], ["O", 0.7969, 0.1571, 0.0929], ["O", 0.8284, 0.785, 0.8546], ["Zr", 0.5235, 0.3599, 0.9635], ["O", 0.6638, 0.5822, 0.6564], ["O", 0.9046, 0.6062, 0.2724], ["O", 0.848, 0.1595, 0.5973], ["O", 0.4492, 0.4399, 0.5914], ["O", 0.7663, 0.1048, 0.3662]]}, "run_times": ["r²SCAN and HSE06 on the channel's crystal in our DFT code (4 atoms): 11 s on 16 vCPUs (Intel Xeon).", "melt, quench and vibrations of the glass with PET-MAD, 6 runs (99 atoms): 1,718 to 1,877 s each on 4 vCPUs (AMD EPYC).", "r²SCAN relaxation of the glass in our DFT code, 6 runs (99 atoms): 141 to 843 s each on 16 vCPUs (AMD EPYC, Intel Xeon).", "levels of the glass in our DFT code, once with HSE06 and twice with dielectric-dependent PBE0, 6 runs (99 atoms): 269 to 452 s each on 16 vCPUs (AMD EPYC).", "melt and quench of the insulator on the channel with PET-MAD, 10 runs (282 atoms): 961 to 1,487 s each on 16 vCPUs (AMD EPYC).", "r²SCAN relaxation of the stack in our DFT code, 10 runs (372 atoms): 324 to 933 s each on 16 vCPUs (Intel Xeon)."]}